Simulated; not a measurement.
{"formula": "Y4PdSn8", "space_group": "Pmm2", "property": "Mössbauer parameters", "of": {"nucleus": "119Sn"}, "method": {"name": "r²SCAN", "program": "dft", "known_error": "In our tests its isomer shifts missed 27 measured ones by 0.12 mm/s on average, and its splittings were typically a quarter off, and too large for tin(II)."}, "notes": ["The parameters are for atoms at rest. Velocities are for the γ ray of 23.87 keV. The splitting has the sign of eQVzz, for the excited level's tabulated quadrupole moment Q of −132 mb (Stone, IAEA, INDC(NDS)-0833, 2021). A site's number counts its element's sites in the structure's order.", "The isomer shift is against CaSnO₃ or SnO₂, from the density at the nucleus by a straight line that is fitted to the measured shifts of 27 sites. How well it ranks similar crystals hasn't been tested.", "Spin–orbit coupling is left out, which can move the gradients at and beside Sn. In our tests it moved some heavy elements' by next to nothing, and Bi's in Bi₂Se₃ by over half.", "Where the asymmetry is near 1, the signs and Vzz's axis say little."], "structure": {"cell": {"a": 4.352, "b": 4.39, "c": 17.416}, "sites": [["Y", "1a", 0, 0, 0], ["Y", "1b", 0, 0.5, 0.4837], ["Y", "1c", 0.5, 0, 0.1983], ["Y", "1d", 0.5, 0.5, 0.6986], ["Pd", "1a", 0, 0, 0.7744], ["Sn", "1a", 0, 0, 0.3432], ["Sn", "1a", 0, 0, 0.6274], ["Sn", "1b", 0, 0.5, 0.1609], ["Sn", "1b", 0, 0.5, 0.862], ["Sn", "1c", 0.5, 0, 0.5178], ["Sn", "1c", 0.5, 0, 0.8635], ["Sn", "1d", 0.5, 0.5, 0.047], ["Sn", "1d", 0.5, 0.5, 0.3374]], "relaxed_in": "r²SCAN", "starting_structure": "a calculated one from the Alexandria database"}, "values": {"sites": {"Sn1": {"isomer_shift_mm_per_s": 2.17, "quadrupole_splitting_mm_per_s": 1.23, "Vzz_1e21_V_per_m2": -14.8, "asymmetry": 0.04, "Vzz_axis": "along c"}, "Sn2": {"isomer_shift_mm_per_s": 1.77, "quadrupole_splitting_mm_per_s": 0.55, "Vzz_1e21_V_per_m2": -5.86, "asymmetry": 0.88, "Vzz_axis": "along b"}, "Sn3": {"isomer_shift_mm_per_s": 2.18, "quadrupole_splitting_mm_per_s": -1.75, "Vzz_1e21_V_per_m2": 19.6, "asymmetry": 0.7, "Vzz_axis": "along c"}, "Sn4": {"isomer_shift_mm_per_s": 1.95, "quadrupole_splitting_mm_per_s": 1.58, "Vzz_1e21_V_per_m2": 16.5, "asymmetry": 0.98}, "Sn5": {"isomer_shift_mm_per_s": 2.23, "quadrupole_splitting_mm_per_s": -1.78, "Vzz_1e21_V_per_m2": 19.0, "asymmetry": 0.92, "Vzz_axis": "along c"}, "Sn6": {"isomer_shift_mm_per_s": 1.97, "quadrupole_splitting_mm_per_s": -1.75, "Vzz_1e21_V_per_m2": 19.1, "asymmetry": 0.81, "Vzz_axis": "along b"}, "Sn7": {"isomer_shift_mm_per_s": 2.16, "quadrupole_splitting_mm_per_s": -1.55, "Vzz_1e21_V_per_m2": 16.9, "asymmetry": 0.82, "Vzz_axis": "along c"}, "Sn8": {"isomer_shift_mm_per_s": 2.17, "quadrupole_splitting_mm_per_s": 1.36, "Vzz_1e21_V_per_m2": -16.4, "asymmetry": 0.12, "Vzz_axis": "along c"}}, "mean_isomer_shift_mm_per_s": 2.07}, "ground_state": {"method": "r²SCAN", "program": "dft", "energy_above_hull_meV_per_atom": 26, "magnetic_order": "none"}, "notes_on_the_results": {"notes": ["At Sn4 the asymmetry is so near 1 that the quadrupole splitting and Vzz have no sign.", "By Löwdin's projections, Sn3's valence shell holds 1.42 s and 2.79 p electrons, of which the p orbital along the axis of Vzz holds 0.78 electrons, and the two across it 1.01 each on average; Sn5's valence shell holds 1.43 s and 2.76 p electrons, of which the p orbital along the axis of Vzz holds 0.78 electrons, and the two across it 0.99 each on average; Sn6's valence shell holds 1.39 s and 2.80 p electrons, of which the p orbital along the axis of Vzz holds 0.79 electrons, and the two across it 1.01 each on average. These counts move charge from anions to cations, so they compare only between sites with like neighbours, and to about 0.03 electron. In our tests such counts followed large changes of a gradient, but not always those of about 10%. In a few test crystals an s electron was worth about +3.6 mm/s of shift, and a p electron −0.4."]}, "run_times": {"this_property": ["r²SCAN single point with electric field gradients, 2 runs (13 atoms): 20 s (256 k-points) and 31 s (576 k-points) on 16 vCPUs (AMD EPYC).", "r²SCAN single point (13 atoms, 256 k-points): 32 s on 16 vCPUs (AMD EPYC).", "Together these used 22 vCPU-minutes."]}}